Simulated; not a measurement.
{"formula": "Y4Fe3B6", "space_group": "C2/m", "property": "Raman spectrum", "method": {"name": "harmonic modes at Γ, from force constants by displacements in r²SCAN", "program": "The DFT code, with our own scripts for the modes and their symmetries", "known_error": "In our tests on 8 metals, half of 23 measured Raman lines were met within 2.1%, but three were 13 to 15% off."}, "notes": ["Only a few kinds of bond are examined in naming a mode's motion, so it may also stretch others.", "The lines' areas aren't calculated.", "Scattering by magnons is left out.", "The k-points can move a metal's low modes far: in our tests a denser mesh raised one by half in one metal, and made a large imaginary one real in another.", "The remaining notes are on the crystal's structure and ground state.", "r²SCAN puts the magnetic metals Cr, Fe and Co too low in energy beside many of their compounds, so one that has been made can seem unstable, most of all where that element is among its competing phases.", "r²SCAN can give a metal moments that are too large, or that the real one lacks, and can choose the wrong order."], "caution": "Some of these results are doubtful; see the notes after them.", "structure": {"cell": {"a": 9.312, "b": 5.346, "c": 7.526, "beta": 105.2}, "sites": [["Y", "4i", 0.2244, 0, 0.769], ["Y", "4i", 0.4444, 0, 0.2318], ["Fe", "2a", 0, 0, 0], ["Fe", "4i", 0.1279, 0, 0.3315], ["B", "4h", 0, 0.1679, 0.5], ["B", "8j", 0.1669, 0.334, 0.5013]], "relaxed_in": "r²SCAN", "starting_structure": "a calculated one from the Materials Project"}, "values": {"lines_allowed_by_symmetry": 18, "strongest_line_cm-1": null, "strongest_line_percent_of_area": null, "strongest_line_efficiency_1e-9_per_cm_per_sr": null, "total_efficiency_1e-9_per_cm_per_sr": null, "lines": [{"frequency_cm-1": 126, "symmetry": "Bg", "kinetic_energy_and_motion": "Y 100%"}, {"frequency_cm-1": 137, "symmetry": "Ag", "kinetic_energy_and_motion": "Y 99%"}, {"frequency_cm-1": 158, "symmetry": "Ag", "kinetic_energy_and_motion": "Y 99%"}, {"frequency_cm-1": 185, "symmetry": "Bg", "kinetic_energy_and_motion": "Y 99%"}, {"frequency_cm-1": 192, "symmetry": "Ag", "kinetic_energy_and_motion": "Y 98%"}, {"frequency_cm-1": 198, "symmetry": "Ag", "kinetic_energy_and_motion": "Y 98%"}, {"frequency_cm-1": 229, "symmetry": "Ag", "kinetic_energy_and_motion": "Fe 97%"}, {"frequency_cm-1": 237, "symmetry": "Bg", "kinetic_energy_and_motion": "Fe 99%"}, {"frequency_cm-1": 245, "symmetry": "Ag", "kinetic_energy_and_motion": "Fe 99%"}, {"frequency_cm-1": 501, "symmetry": "Bg", "kinetic_energy_and_motion": "B 98%"}, {"frequency_cm-1": 501, "symmetry": "Ag", "kinetic_energy_and_motion": "B 99%"}, {"frequency_cm-1": 540, "symmetry": "Bg", "kinetic_energy_and_motion": "B 100%"}, {"frequency_cm-1": 616, "symmetry": "Bg", "kinetic_energy_and_motion": "B 100%"}, {"frequency_cm-1": 698, "symmetry": "Bg", "kinetic_energy_and_motion": "B 99%; stretches B–B"}, {"frequency_cm-1": 700, "symmetry": "Ag", "kinetic_energy_and_motion": "B 99%; stretches B–B"}, {"frequency_cm-1": 790, "symmetry": "Ag", "kinetic_energy_and_motion": "B 99%; stretches B–B"}, {"frequency_cm-1": 807, "symmetry": "Bg", "kinetic_energy_and_motion": "B 100%; stretches B–B"}, {"frequency_cm-1": 842, "symmetry": "Ag", "kinetic_energy_and_motion": "B 100%; stretches B–B"}], "optical_modes_by_where_symmetry_allows_them": {"Raman": "10Ag + 8Bg", "infrared": "7Au + 11Bu"}}, "ground_state": {"method": "r²SCAN", "program": "dft", "energy_above_hull_meV_per_atom": 75, "magnetic_order": "antiferromagnetic"}, "notes_on_the_results": {"notes": ["In r²SCAN the crystal has no gap, so any laser would be in resonance.", "In its harmonic spectrum, by frozen waves, a mode at Γ or on the zone's boundary is too soft, beside the calculation's noise, to be sure of its frequency or that it's real.", "The remaining notes are on the crystal's structure and ground state.", "The crystal's relaxation began in space group R-3m with 13 atoms in the primitive cell, and didn't keep that symmetry.", "Against the structure on which the magnetic orders were first compared, the lowest one's relaxation strains the crystal by up to 8.2% and shifts atoms by up to 0.31 Å."]}, "run_times": {"this_property": ["r²SCAN finite-difference Γ-point phonons with their ground state (26 atoms, 288 k-points, spin-polarised): 2.1 h on 16 vCPUs (AMD EPYC)."]}}